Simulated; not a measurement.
{"formula": "Nb5Se8", "space_group": "C2/m", "property": "relaxed structure and formation energy", "method": {"name": "r²SCAN+rVV10", "program": "dft", "known_error": "On layered crystals in our tests, it missed measured formation enthalpies by 0.08 eV per atom and volumes by 1.9% on average. Its competing phases and elements may have used any of our builds. Put on one zero, their energies agreed within 0.13 meV per atom in nine of ten, but about one magnetic run in fifty ended in another state."}, "notes": ["A learned potential took the relaxation's first steps, and DFT finished it. No distortion of lower symmetry was looked for, except any that an order of spins or orbitals brings, so the crystal may be unstable against one.", "The hull is built from a list of measured and predicted phases of these elements, in the same method. Most of those were relaxed by a learned potential and then loosely by DFT, which in a few left the potential's cell as it was.", "In our tests the cohesive energies of 22 transition metals missed by 0.4 eV per atom on average, and a compound carries its elements' errors in proportion.", "The states at the Fermi level are averaged over about 0.1 eV.", "A label such as Nb1 counts that element's sites, in the structure's order.", "The formation energy is relative to bcc Nb and trigonal Se.", "r²SCAN+rVV10 can give a metal moments that are too large, or that the real one lacks, and can choose the wrong order."], "values": {"formation_energy_eV_per_atom": -1.018, "energy_above_hull_meV_per_atom": 36, "cohesive_energy_eV_per_atom": 5.28, "band_gap_eV": 0.0, "states_at_fermi_level_per_eV_per_atom": 0.28, "unenhanced_sommerfeld_coefficient_mJ_per_K2_per_mol_of_atoms": 0.66, "density_g_per_cm3": 6.73, "volume_Å3_per_atom": 20.79, "magnetic_order": "antiferromagnetic", "kind_of_order_is_decided_in_this_method": true, "net_moment_μB_per_formula_unit": 0.0, "dimensions_of_bonding": 2, "is_polar": false, "nearest_neighbours_Å": {"Nb–Se": 2.58}, "neighbours": {"Nb1": "6 Se (2 at 2.58 and 4 at 2.64 Å) and 4 Nb (2 at 3.35 and 2 at 3.44 Å) [NbSe₆ octahedron, angles 81 to 99°]", "Nb2": "6 Se at 2.58 to 2.65 Å and 7 Nb at 3.35 to 3.55 Å [NbSe₆ trigonal prism]", "Nb3": "6 Se (4 at 2.59, 1 at 2.62 and 1 at 2.63 Å) and 6 Nb (2 at 3.40, 2 at 3.44 and 2 at 3.55 Å) [NbSe₆ trigonal prism]", "Se1": "4 Nb (1 at 2.58, 2 at 2.59 and 1 at 2.63 Å)", "Se2 and Se3": "3 Nb at 2.58 to 2.62 Å", "Se4": "5 Nb (1 at 2.63, 2 at 2.64 and 2 at 2.65 Å)"}, "lowest_mixture_of_other_formulas": [{"formula": "Nb3Se5", "space_group": "P1", "share_of_atoms": 0.821, "formation_energy_eV_per_atom": -1.033, "structure_is_by_analogy": true}, {"formula": "Nb3Se4", "space_group": "P6_3/m", "share_of_atoms": 0.179, "formation_energy_eV_per_atom": -1.03, "structure_is_from": "the Materials Project"}], "energy_above_that_mixture_meV_per_atom": 14}, "structure": {"cell": {"a": 26.672, "b": 3.436, "c": 6.04, "beta": 102.4}, "sites": [["Nb", "2a", 0, 0, 0], ["Nb", "4i", 0.1287, 0, 0.1254], ["Nb", "4i", 0.3713, 0, 0.3601], ["Se", "4i", 0.0633, 0, 0.7319], ["Se", "4i", 0.1929, 0, 0.8613], ["Se", "4i", 0.3087, 0, 0.6409], ["Se", "4i", 0.4362, 0, 0.7545]], "relaxed_in": "r²SCAN+rVV10", "before_relaxation": {"source": "a calculated one, made by putting other elements into a structure from the Materials Project or the Crystallography Open Database and relaxing it with the learned potential PET-OMat", "space_group": "C2/m", "cell": {"a": 27.44, "b": 3.438, "c": 6.082, "beta": 101.66}, "sites": [["Nb", "2a", 0, 0, 0], ["Nb", "4i", 0.1261, 0, 0.1224], ["Nb", "4i", 0.3737, 0, 0.3661], ["Se", "4i", 0.0623, 0, 0.7341], ["Se", "4i", 0.1893, 0, 0.8545], ["Se", "4i", 0.3122, 0, 0.6484], ["Se", "4i", 0.4387, 0, 0.754]]}}, "notes_on_the_results": {"notes": ["Through its 6 Se, Nb1 shares faces with 2 Nb, edges with 2 Nb, and corners with 12 Nb (Nb–Se–Nb 130 to 137°). Through its 6 Se, Nb2 shares a face with 1 Nb, edges with 6 Nb, and corners with 2 Nb (Nb–Se–Nb 130°). Through its 6 Se, Nb3 shares edges with 6 Nb, and corners with 4 Nb (Nb–Se–Nb 134 to 137°).", "The strongest bonds, judged by their lengths, form layers, and the shortest contact between those is Se–Se at 3.58 Å.", "The crystal lies 36 meV per atom above another structure of this formula, one built by analogy with a form of Nb₄VSe₈, in space group P6_3/mmc. That structure has a formation energy of −1.054 eV per atom and 21.1 Å³ per atom, and is listed with 26 atoms in its primitive cell. On its own mesh of k-points, that structure's gap is zero in r²SCAN+rVV10 (a full calculation may find another magnetic order, and a gap that differs by about 1 eV).", "It has no gap, as the valence and conduction bands overlap, by at least 0.64 eV."]}, "run_times": {"relaxation_and_ground_state": ["The learned potential PET-MAD, first guess at the structure, which DFT may not use (13 atoms): 8 s on 4 vCPUs (Intel Xeon).", "r²SCAN+rVV10 single point, 2 runs (13 atoms, spin-polarised): 14 s (49 k-points) and 1.9 min (288 k-points, light settings) on 4 vCPUs.", "r²SCAN+rVV10 single point, 8 runs (light settings): from 8 s (13 atoms, 120 k-points) to 2.3 min (52 atoms, 72 k-points, spin-polarised) on 16 vCPUs (AMD EPYC), summing to 5.2 min.", "r²SCAN+rVV10 relaxation, 3 runs (spin-polarised): from 43 s (13 atoms, 196 k-points, 9 steps) to 1.8 min (26 atoms, 90 k-points, 7 steps) on 16 vCPUs (AMD EPYC), summing to 3.4 min.", "r²SCAN+rVV10 relaxation (26 atoms, 180 k-points, spin-polarised, 4 steps): 7 s on one H100 GPU.", "r²SCAN+rVV10 single point with band energies, 3 runs (26 atoms, 180 k-points, spin-polarised): from 67 s (bands at 15 k-points) to 3.4 min (bands at 266 k-points) on 16 vCPUs (AMD EPYC), summing to 6.0 min.", "Together these used 4.0 vCPU-hours and 7 s of an H100."]}}